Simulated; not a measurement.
{"formula": "WNi9Ga2", "space_group": "P4/mmm", "property": "optical response and colour of a metal", "method": {"name": "r²SCAN", "program": "dft", "known_error": "In our tests on 21 metals, its reflectance near 633 nm missed the measured one by 4 percentage points in the median, but by 19 to 28 in copper, TiN and AuAl₂, and in an earlier test by 38 in VN."}, "notes": ["The spectrum is that of independent particles, without local fields or spin–orbit coupling. The free electrons' damping isn't calculated, but taken as 0.1 eV. The transitions between bands are smeared by 0.1 eV, and their lifetimes, which would smooth peaks and dips, are left out.", "A reflectance is a flat surface's at normal incidence, and the colour is that of its mirror reflection in daylight. They and ε are means over polarisations. The film is free-standing and has that mean ε, and the sunlight is AM1.5G. The sphere is far smaller than the wavelength, and a value for a range is a mean over photon energy.", "The lowest plasmon is taken as the first energy at which ε₁ rises through zero with an ε₂ under 2, or under 5 if that zero is sharp. The strongest peak of energy loss can lie far higher. Over 8 eV ε₁ often grazes zero, so the plasmon can be many eV wide, and another zero could have counted. Its energy hasn't been tested against measurement."], "values": {"unscreened_plasma_energy_of_free_electrons_eV": 2.25, "least_unscreened_plasma_energy_over_polarisations_eV": 1.76, "polarisation_of_plasmon_and_onset": "across c", "lowest_plasmon_eV": 17.57, "interband_onset_eV": null, "reflectance_percent": {"450 nm": 59, "550 nm": 61, "633 nm": 66, "650 nm": 66}, "permittivity_at_633_nm": {"ε1": -8.5, "ε2": 31}, "interband_ε2": {"0.5 eV": 52, "0.75 eV": 57, "1 eV": 67, "1.25 eV": 72, "1.5 eV": 52, "2 eV": 29, "3 eV": 18, "5 eV": 7.4}, "plasmonic_quality_−ε1/ε2_at_633_nm": 0.28, "colour_CIELAB": {"L*": 83, "a*": 1, "b*": 3, "C*": 3}, "sunlight_absorbed_by_an_opaque_piece_percent": 35, "daylight_through_a_10_nm_film_percent": 16, "width_of_hyperbolic_range_eV": 0.0, "absorption_of_a_small_sphere_in_water_um2_per_um3": {"400 to 700 nm": 12, "700 to 1350 nm": 2.5}, "mean_interband_ε2_from_800_to_2500_nm": 62}, "structure": {"cell": {"a": 3.567, "c": 10.59}, "sites": [["W", "1a", 0, 0, 0], ["Ni", "1c", 0.5, 0.5, 0], ["Ni", "2e", 0, 0.5, 0.5], ["Ni", "2h", 0.5, 0.5, 0.3336], ["Ni", "4i", 0, 0.5, 0.166], ["Ga", "2g", 0, 0, 0.3391]], "relaxed_in": "r²SCAN", "starting_structure": "a calculated one, made by putting other elements into a structure from the Materials Project or the Crystallography Open Database and relaxing it with the learned potential PET-OMat"}, "ground_state": {"method": "r²SCAN", "program": "dft", "energy_above_hull_meV_per_atom": 0, "magnetic_order": "none"}, "notes_on_the_results": {"notes": ["The free electrons' plasma energy is 2.25 eV (2.5 across c and 1.8 along c). The plasmon is given for light polarised across c, where the crystal conducts best. That polarisation's ε₁ first rises through zero at 0.24 eV, but with an ε₂ of 55 that is too damped to count as a plasmon. The lowest zero that is sharp, or has little loss, is the plasmon at 17.57 eV.", "Up to 8 eV, the mean ε₂ of the transitions between bands has a local peak of 74 at 1.2 eV. For light polarised across c, the ε₂ of the transitions between bands is already over 1 at 0.3 eV, the lowest energy that is looked at, so no onset is given. A clear window, in which it stays under 1 just above the plasmon, is looked for only where the plasmon lies under 5 eV.", "At 633 nm, depending on the polarisation, it reflects 66% across c and 64% along c, a contrast of 3 points by the unrounded values.", "The absorption of a small sphere of it in water has no strong, clear peak between 0.5 and 5 eV, but rises to 68 μm² per μm³ by 5 eV. The sphere's plasmon needs ε₁ near −3.5 and a small ε₂."]}, "run_times": {"this_property": ["r²SCAN single point with independent-particle optics (12 atoms, 432 k-points, 198 bands, k·p interpolation between the k-points): 3.7 min on 4 vCPUs (AMD EPYC)."]}}